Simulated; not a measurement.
{"formula": "ZnInGaTe3S", "space_group": "P1", "property": "surface energy and band edges", "of": {"face": "(0 0 1)", "terminations": ["2 Te, with ZnIn at 1.64 Å beneath it as cut", "Ga, with Te at 1.16 Å beneath it as cut"]}, "method": {"name": "r²SCAN+rVV10 on a slab", "program": "dft"}, "notes": ["The cut breaks 5.6 Ga–Te (2.62 Å) bonds per nm², for the two new faces together.", "The slab's two sides differ, so its energy and stress are their means, and any pair of numbers is in the order of the terminations.", "The slab is bare and stoichiometric. A learned potential (PET-OMat) chose its cut.", "The values leave out spin–orbit coupling.", "The remaining notes are on the crystal's structure and ground state.", "The gap in r²SCAN+rVV10 is typically 20 to 30% too narrow, by our tests.", "With spin–orbit coupling a gap in r²SCAN+rVV10 is usually too narrow, so it needn't be nearer the real one than the gap without."], "caution": "Some of these results are doubtful; see the notes after them.", "values": {"mean_surface_energy_J_per_m2": null, "ionisation_energy_eV": null, "electron_affinity_eV": null}, "structure": {"cell": {"a": 5.995, "b": 6.001, "c": 7.109, "alpha": 113.42, "beta": 114.85, "gamma": 91.76}, "sites": [["Zn", "1a", 0, 0, 0], ["In", "1a", 0.4643, 0.4659, 0.9935], ["Ga", "1a", 0.6971, 0.2379, 0.473], ["Te", "1a", 0.0894, 0.6189, 0.7099], ["Te", "1a", 0.581, 0.062, 0.7119], ["Te", "1a", 0.8795, 0.8778, 0.2706], ["S", "1a", 0.3517, 0.3422, 0.2478]], "relaxed_in": "r²SCAN+rVV10", "starting_structure": "a calculated one from the Open Quantum Materials Database", "slab": {"atoms": 56, "thickness_A": 23.0, "surface_cell": {"a": 8.35, "b": 8.61, "gamma": 90.0}}}, "ground_state": {"method": "r²SCAN+rVV10", "program": "dft", "energy_above_hull_meV_per_atom": 39, "magnetic_order": "none"}, "notes_on_the_results": {"notes": ["As cut, the slab has an electric field inside, from a polar cut or from charge that passes between its sides, and it wasn't relaxed. Another termination of this face needn't have one. Such a field tilts a slab's levels, and makes its energy depend on its thickness. So its figures are unreliable, and none is given as a value."], "on_the_method": {"known_error": "None applies, since it gives no value."}}, "run_times": {"this_property": ["The learned potential PET-OMat, first guess at the structure, which DFT may not use (7 atoms): 13 s on 4 vCPUs (Intel Xeon).", "The learned potential PET-OMat, screening and relaxations of candidate slabs, 6 runs (at most 128 atoms): from 55 s (1 face) to 3.3 min (13 faces) on 16 vCPUs (AMD EPYC), summing to 9.3 min.", "r²SCAN+rVV10 single point, 36 runs: from 8 s (14 atoms, 40 k-points) to 3.8 min (56 atoms, 50 k-points, cell with vacuum) on 16 vCPUs (AMD EPYC), summing to 38 min.", "r²SCAN+rVV10 single point, 5 runs (7 atoms): from 10 s to 15 s (both of those: 60 k-points) on 4 vCPUs, summing to 61 s.", "r²SCAN+rVV10 relaxation in a fixed cell, 2 runs (6 k-points, cell with vacuum): 52 s (42 atoms, 7 steps) and 1.7 min (56 atoms, 9 steps) on 16 vCPUs (AMD EPYC).", "r²SCAN+rVV10 single point with band energies (56 atoms, 8 k-points, bands at 17 k-points, cell with vacuum): 1.9 min on 16 vCPUs (AMD EPYC).", "r²SCAN+rVV10 single point with band energies, 2 runs (7 atoms, bands at 1 k-point): 12 s (45 k-points) and 21 s (100 k-points) on 4 vCPUs (AMD EPYC).", "HSE06 single point with band energies (7 atoms, 100 k-points, bands at 4 k-points): 26 s on 16 vCPUs (AMD EPYC).", "HSE06 single point (42 atoms, 4 k-points, cell with vacuum): 1.9 min on 16 vCPUs (AMD EPYC).", "Together these used 15 vCPU-hours.", "These runs were for 11 cuts of its faces together."]}}